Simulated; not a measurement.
{"formula": "BeZnSn2As4", "space_group": "I-4", "property": "spin–orbit splittings at the band edges", "method": {"name": "r²SCAN with spin–orbit coupling", "program": "dft", "known_error": "In our tests on 11 semiconductors with no atom heavier than tellurium, r²SCAN's split-off energies were typically 5% under the measured ones (in Carrier and Wei, arXiv:cond-mat/0403409), while its gaps are usually too narrow, and its spin splittings have had only one test against measurement (Sakano et al., arXiv:1205.3005)."}, "notes": ["The bands, and so the gap, were made self-consistent with spin–orbit coupling, with no atom moved.", "The remaining notes are on the crystal's structure and ground state.", "With spin–orbit coupling a gap in r²SCAN is usually too narrow, so it needn't be nearer the real one than the gap without."], "structure": {"cell": {"a": 5.73, "c": 11.554}, "sites": [["Be", "2a", 0, 0, 0], ["Zn", "2c", 0, 0.5, 0.25], ["Sn", "2b", 0, 0, 0.5], ["Sn", "2d", 0, 0.5, 0.75], ["As", "8g", 0.2119, 0.2363, 0.1197]], "relaxed_in": "r²SCAN", "starting_structure": "a calculated one from the Open Quantum Materials Database"}, "values": {"r²SCAN_gap_without_the_coupling_eV": 0.8, "r²SCAN_gap_with_the_coupling_eV": 0.7, "valence_top_at": "Γ", "conduction_bottom_at": "Γ", "valence_split_off_energy_eV": 0.32, "valence_spin_splitting_meV": 0, "valence_spin_splitting_coefficient_α_eV_Å": 0.13, "conduction_spin_splitting_meV": 0, "conduction_spin_splitting_coefficient_α_eV_Å": 0.16}, "ground_state": {"method": "r²SCAN", "program": "dft", "energy_above_hull_meV_per_atom": 5, "magnetic_order": "none"}, "notes_on_the_results": {"notes": ["Without the coupling, the valence edge at Γ has three levels within 107 meV. With it, the second pair of levels there lies 65 meV lower than the first, and the third 363 meV lower. That fits one threefold level which the crystal field has split, with a split-off energy of 317 meV, though the levels' orbitals weren't examined.", "Without the coupling, the conduction edge isn't a threefold level that lies clear of the other bands, so it gets no split-off energy.", "Spins at the valence edge: the band's two branches lie within 1 meV of each other. Near Γ they part by 2αk, with a linear coefficient α of 0.13 eV Å across [0 0 1] and next to nothing along it. The two branches carry next to no spin.", "Spins at the conduction edge: the band's two branches lie within 1 meV of each other. Near Γ they part by 2αk, with a linear coefficient α of 0.16 eV Å across [0 0 1] and next to nothing along it. The spins turn the opposite way to k as k goes round the point, in Dresselhaus's pattern. Their component along any one axis makes up at most 50% of their squared length, with each direction of k weighted by its splitting squared.", "The remaining notes are on the crystal's structure and ground state.", "At its size, the gap in r²SCAN is typically 20 to 40% too narrow, by our tests, and can be under half the real one."]}, "run_times": {"this_property": ["r²SCAN+SOC single point with band energies (8 atoms, 75 k-points, with a search for the band edges): 94 s on 16 vCPUs (AMD EPYC)."]}}